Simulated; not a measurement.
{"formula": "Ho3PON4", "space_group": "I4/mcm", "property": "electric field gradients and quadrupole couplings", "method": {"name": "r²SCAN", "program": "our DFT code", "known_error": "In our tests on 74 crystals, 83 quadrupole couplings of various elements lay typically 10% from the measured ones, and within 25% four times in five, though small ones can be far off."}, "notes": ["The gradients are for atoms at rest. Vzz is the tensor's principal value of largest size. A coupling is the size of eQVzz/h, for the isotope's tabulated quadrupole moment Q (Stone, IAEA, INDC(NDS)-0833, 2021). A site's number counts its element's sites in the structure's order.", "Any hyperfine field from the 4f moments of Ho is left out.", "The remaining notes are on the crystal's structure and ground state.", "Ho is calculated as trivalent, with its 4f electrons held in the core, so their moment and levels are left out. Its PAW file is pslibrary's, regenerated with an added f projector that was set by agreement with VASP.", "The gap in r²SCAN is usually too narrow, but the 4f levels that are left out, above all Pr's and Tb's, can really lie inside a wide gap, and make the real one narrower still."], "structure": {"cell": {"a": 6.302, "c": 10.531}, "sites": [["Ho", "4a", 0, 0, 0.25], ["Ho", "8h", 0.1747, 0.6747, 0], ["P", "4b", 0, 0.5, 0.25], ["O", "4c", 0, 0, 0], ["N", "16l", 0.142, 0.642, 0.3495]], "relaxed_in": "r²SCAN", "starting_structure": "a calculated one from the Open Quantum Materials Database"}, "values": {"sites": {"Ho1": {"Vzz_1e21_V_per_m2": null}, "Ho2": {"Vzz_1e21_V_per_m2": null}, "P": {"Vzz_1e21_V_per_m2": -1.5, "asymmetry": 0.0}, "O": {"Vzz_1e21_V_per_m2": 1.49, "asymmetry": 0.0, "isotope": "17O", "quadrupole_coupling_size_MHz": 0.922, "highest_NQR_line_MHz": 0.277}, "N": {"Vzz_1e21_V_per_m2": -2.36, "asymmetry": 0.72, "Vzz_axis": "at 75° to its shortest bond (to P)", "isotope": "14N", "quadrupole_coupling_size_MHz": 1.17, "highest_NQR_line_MHz": 1.09}}}, "ground_state": {"method": "r²SCAN", "program": "our DFT code", "energy_above_hull_meV_per_atom": 0, "magnetic_order_without_4f_moments": "none"}, "notes_on_the_results": {"notes": ["In 10²¹ V/m², Vzz comes out as +4.5 (asymmetry 0.00) at Ho1 and −4.39 (asymmetry 0.41) at Ho2. That isn't given as a value, since the 4f electrons are frozen as a round shell, which leaves out their own gradient.", "By Löwdin's projections, N's p orbital along the axis of Vzz holds 1.53 electrons, and the two across it 1.43 each on average. These counts move charge from anions to cations, so they compare only between sites with like neighbours, and to about 0.03 electron. In our tests an imbalance of under 0.2 electron followed the gradient poorly."]}, "run_times": {"this_property": ["Our DFT code, r²SCAN single point with electric field gradients (18 atoms, 200 k-points): 8 s on 4 vCPUs (AMD EPYC).", "Our DFT code, r²SCAN single point (18 atoms, 200 k-points): 15 s on 4 vCPUs (AMD EPYC).", "Together these used 92 vCPU-seconds."]}}